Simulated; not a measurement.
{"formula": "CaAgVO4", "space_group": "P2_1/m", "property": "electric field gradients and quadrupole couplings", "method": {"name": "r²SCAN", "program": "dft", "known_error": "In our tests on 74 crystals, 83 quadrupole couplings of various elements lay typically 10% from the measured ones, and within 25% four times in five, though small ones can be far off."}, "notes": ["The gradients are for atoms at rest. Vzz is the tensor's principal value of largest size. A coupling is the size of eQVzz/h, for the isotope's tabulated quadrupole moment Q (Stone, IAEA, INDC(NDS)-0833, 2021). A site's number counts its element's sites in the structure's order.", "The remaining notes are on the crystal's structure and ground state.", "r²SCAN puts Cu's and Ag's filled d levels too high, so such a compound's gap is typically 0.8 to 1.5 eV too narrow, and can close."], "caution": "Some of these results are doubtful; see the notes after them.", "values": {"sites": {"Ag": {"Vzz_1e21_V_per_m2": -16.2, "asymmetry": 0.19}, "Ca": {"Vzz_1e21_V_per_m2": -1.04, "asymmetry": 1.0, "isotope": "43Ca", "quadrupole_coupling_size_MHz": 1.02, "highest_NQR_line_MHz": 0.196}, "V": {"Vzz_1e21_V_per_m2": -4.05, "asymmetry": 0.27, "Vzz_axis": "at 72° to its shortest bond (to O)", "isotope": "51V", "quadrupole_coupling_size_MHz": 5.09, "highest_NQR_line_MHz": 1.08}, "O1": {"Vzz_1e21_V_per_m2": 3.74, "asymmetry": 0.4, "isotope": "17O", "quadrupole_coupling_size_MHz": 2.32, "highest_NQR_line_MHz": 0.675}, "O2": {"Vzz_1e21_V_per_m2": 3.14, "asymmetry": 0.76, "isotope": "17O", "quadrupole_coupling_size_MHz": 1.94, "highest_NQR_line_MHz": 0.535}, "O3": {"Vzz_1e21_V_per_m2": 1.27, "asymmetry": 0.9, "isotope": "17O", "quadrupole_coupling_size_MHz": 0.789, "highest_NQR_line_MHz": 0.212}}}, "structure": {"cell": {"a": 6.078, "b": 5.947, "c": 6.743, "beta": 86.37}, "sites": [["Ag", "2e", -0.0199, 0.25, 0.1204], ["Ca", "2e", 0.6714, 0.25, 0.577], ["V", "2e", 0.1702, 0.25, 0.649], ["O", "2e", 0.0583, 0.25, 0.4244], ["O", "2e", 0.9368, 0.25, 0.8139], ["O", "4f", 0.3438, 0.0265, 0.6649]], "relaxed_in": "r²SCAN", "starting_structure": "a calculated one from the Alexandria database"}, "ground_state": {"method": "r²SCAN", "program": "dft", "energy_above_hull_meV_per_atom": 88, "magnetic_order": "none"}, "notes_on_the_results": {"notes": ["By Löwdin's projections, V's d orbitals hold 3.31 electrons, and dxy + dx²−y² − (dxz + dyz)/2 − dz² is −0.02, with z along the axis of Vzz. These counts move charge from anions to cations, so they compare only between sites with like neighbours, and to about 0.03 electron. A positive imbalance makes Vzz more positive, but uneven p orbitals, which aren't counted, often outweigh it.", "Where the asymmetry is near 1, Vzz's sign and axis say little.", "The remaining notes are on the crystal's structure and ground state.", "The crystal lies 88 meV per atom above another structure of this formula, in space group Pnma."]}, "run_times": {"this_property": ["r²SCAN single point with electric field gradients (14 atoms, 160 k-points): 32 s on 4 vCPUs (Intel Xeon).", "r²SCAN single point (14 atoms, 160 k-points): 85 s on 4 vCPUs (Intel Xeon).", "Together these used 7.8 vCPU-minutes."]}}